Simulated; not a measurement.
{"formula": "Ca3Zn2Ga2", "space_group": "Pbcm", "property": "plasma frequency and Fermi velocity", "method": {"name": "r²SCAN", "program": "The DFT code and BoltzTraP2 26.3.1", "known_error": "In our tests on 28 metals, its plasma frequencies missed the measured ones by 13% in the median and were mostly too high, most of all in the magnets Fe and FeSn, at 1.7 and 2.6 times the measured."}, "notes": ["BoltzTraP2 interpolated the bands from 2737 irreducible k-points. The sums over the Fermi surface are at 300 K, without spin–orbit coupling. The plasma frequency is Drude's, unscreened. All electrons are taken to have one mean free path λ, which isn't calculated. Correlations that make electrons heavier are left out."], "values": {"plasma_frequency_eV": 1.62, "rms_fermi_velocity_1e5_m_per_s": 2.56, "resistivity_times_mean_free_path_1e-16_ohm_m2": 53.0, "lowest_plasma_frequency_eV": 1.33, "highest_plasma_frequency_eV": 1.86, "resistivity_times_mean_free_path_along_best_axis_1e-16_ohm_m2": 42.7, "resistivity_times_mean_free_path_along_worst_axis_1e-16_ohm_m2": 68.0}, "structure": {"cell": {"a": 5.821, "b": 8.178, "c": 13.766}, "sites": [["Ca", "4d", 0.1495, 0.2428, 0.25], ["Ca", "8e", 0.3756, 0.6151, 0.6059], ["Zn", "8e", 0.1222, 0.5352, 0.0895], ["Ga", "4c", 0.1357, 0.25, 0], ["Ga", "4d", 0.3366, 0.5945, 0.25]], "relaxed_in": "r²SCAN", "starting_structure": "a calculated one from the Alexandria database"}, "ground_state": {"method": "r²SCAN", "program": "dft", "energy_above_hull_meV_per_atom": 37, "magnetic_order": "none"}, "notes_on_the_results": {"notes": ["The plasma frequency is 1.86 eV along b, 1.62 along c and 1.33 along a, with a root mean square of 1.62. On their own k-mesh, these sums have 0.36 states per eV and atom at the Fermi level.", "The resistivity times λ is 42.7 × 10⁻¹⁶ Ω m² along b, 54.0 along c and 68.0 along a, with a harmonic mean of 53.0."]}, "run_times": {"this_property": ["r²SCAN single point with band energies, 13 runs (28 atoms, 105 k-points): from 43 s (bands at 30 k-points) to 3.8 min (bands at 1,020 k-points) on 16 vCPUs (Intel Xeon), summing to 32 min.", "BoltzTraP2, band interpolation and Boltzmann transport, 6 runs (28 atoms): from 2 s (12 bands, 30 irreducible k-points) to 39 s (13 bands, 2,737 irreducible k-points) on 4 vCPUs, summing to 57 s.", "Together these used 8.6 vCPU-hours."]}}